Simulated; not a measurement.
{"molecule": "Sn(NCO)4", "what": "The cross section and rate for the ionisation of tetrakis(isocyanato)tin by electrons, with its polarisability, in the gas", "formula": "C4N4O4Sn", "ligands": {"NCO": "isocyanato"}, "about": "Each species is calculated as one molecule in vacuum, in its lowest form found. Molecules are chosen to fill series, and some have never been made.", "series": ["The ions of M(NCO)4, in the gas", "The ions of SnX4, in the gas", "The ions of SnH₄₋ₙ(NCO)ₙ, in the gas", "The ions of SnMe₄₋ₙ(NCO)ₙ, in the gas", "The ions of SnCl₄₋ₙ(NCO)ₙ, in the gas"], "method": {"structure": "The lowest form found of the neutral, a singlet, from starts that the learned potential OrbMol-v2 proposed. It was relaxed in ωB97X-D3(BJ), in PySCF.", "cross_section": "The binary-encounter-Bethe (BEB) model of Kim and Rudd (Phys. Rev. A 50, 3954), a formula with no fitted constant, on the binding and kinetic energies of Hartree–Fock orbitals from PySCF 2.15.1. Those are in def2-TZVP. The level with the largest share (84%) of the orbital that ωB97X-D3(BJ)'s ion lacks is moved to ωB97M-V's vertical ionisation energy, as is any that lies above that, and the others keep Hartree–Fock's energies, which are often too deep. The rates depend strongly on those levels, so they're rougher than the peak. It's the total over all the ions that a collision gives, but leaves out excitation followed by autoionisation. Orbitals of like energies are listed together. Atoms beyond Ne have that basis uncontracted, and SBKJC core potentials, after Huo and Kim (Chem. Phys. Lett. 319, 576). Ionisation from those cores is left out.", "on_G₀W₀'s_levels": "The same sum, on ωB97X-D3(BJ)'s orbitals in that basis, with their binding energies from PySCF's G₀W₀ (density-fitted, by analytic continuation), and with no level moved. Each estimates a band of the photoelectron spectrum, without spin–orbit coupling, though beyond about 20 eV a real band often breaks up into satellites. Levels that DFT puts deeper than 40 eV only keep DFT's energies, and are marked so. A level's make-up is Löwdin's, in the free atoms' orbitals.", "dipole_and_polarisability": "ωB97M-V without its VV10 term, in PySCF, with all electrons in x2c-TZVPPall and diffuse functions. The polarisability is the electronic part alone, from the dipole in small static fields."}, "checks_against_measurements": ["On 13 measured peak cross sections of main-group molecules (etchants, CO2 and halides of Si, Ga, Ge and Sn), BEB on Hartree–Fock's levels is off by a mean of 1.54 Å² (20.6%), and it misses the limits that were set beforehand (20% in values, 50% in their differences, and 85% of those with the right sign). Its mean signed error is -9.8%, and its largest is 3.71 Å². Its differences between related molecules are 38% off, and 10 of the 11 that are clearly not zero have the right sign. On those 13, BEB on G₀W₀'s levels is off by 22.7%, and misses the limits too. On 7 more (alcohols, oxides of nitrogen and C2H2), which are too few to judge, the two are off by 12.5% and 20.6%, or 16.1% and 19.5% with a rough value for SiMe4.", "The rates, and the cross sections away from the peak, aren't checked.", "On 240 measured photoelectron bands up to 20 eV, of 50 small closed-shell molecules with no metal (matched in order), G₀W₀ is off by a mean of 0.24 eV (1.6%) and at most 1.0 eV, which passes the limit of 3% that was set beforehand. On 58 measured first bands of closed shells, many with heavy atoms, G₀W₀ is off by a mean of 0.15 eV (1.3%) and at most 0.5 eV, which passes the limit of 3% that was set beforehand. Radicals' aren't checked.", "On 16 measured polarisabilities (of hydrides, halides, three metallocenes and OsO4), ωB97M-V is off by a mean of 0.31 Å³ (3.6%), which passes the limit of 6% that was set beforehand, as do its trends. It had no case like this one, so this counts as unchecked."], "vertical_ionisation_energy_eV": {"ωB97M-V": 11.57, "PBE0-D3(BJ)": 10.89, "r²SCAN-D4": 10.39, "B2GP-PLYP-D3(BJ)": 11.72}, "Hartree–Fock_orbitals_[binding_eV,kinetic_eV,electrons]": [[12.8, 51.3, 4, "moved to the ionisation energy"], [13.0, 50.3, 4], [13.4, 49.9, 4], [13.7, 50.0, 4], [18.3, 47.4, 16], [19.5, 51.8, 6], [20.4, 69.2, 2], [21.0, 65.8, 6], [23.6, 37.6, 2], [34.6, 58.3, 8], [40.6, 75.1, 8], [311.1, 436.0, 8], [424.9, 601.8, 8], [561.5, 794.4, 8]], "BEB_cross_section_Å²": {"12 eV": 0.0584, "15 eV": 0.987, "20 eV": 3.44, "30 eV": 9.14, "50 eV": 15.0, "70 eV": 17.1, "100 eV": 17.6, "200 eV": 15.2, "500 eV": 9.49, "1000 eV": 5.9}, "its_peak": {"eV": 95, "Å²": 17.7}, "BEB_rate_coefficient_for_Maxwellian_electrons_m³_per_s": {"kT = 2 eV": {"value": 1.3e-16, "with_the_methods'_highest_and_lowest_ionisation_energies": [1.2e-16, 2e-16]}, "kT = 3 eV": {"value": 1.5e-15, "with_the_methods'_highest_and_lowest_ionisation_energies": [1.5e-15, 1.9e-15]}, "kT = 5 eV": {"value": 1.3e-14, "with_the_methods'_highest_and_lowest_ionisation_energies": [1.3e-14, 1.5e-14]}, "kT = 10 eV": {"value": 8.8e-14, "with_the_methods'_highest_and_lowest_ionisation_energies": [8.7e-14, 9.4e-14]}}, "on_G₀W₀'s_levels": {"G₀W₀_levels_[binding_eV,kinetic_eV,electrons,make-up]": [[11.9, 54.4, 6, "59% N 2p, 38% O 2p"], [12.2, 53.4, 4, "58% N 2p, 38% O 2p"], [12.5, 52.8, 6, "54% N 2p, 38% O 2p"], [16.5, 48.2, 14, "40% O 2p, 34% C 2p"], [16.6, 46.0, 2, "40% O 2p, 38% C 2p"], [17.5, 58.0, 6, "45% O 2p, 24% N 2p"], [18.0, 71.5, 2, "67% O 2p, 22% O 2s"], [18.4, 60.8, 2, "30% O 2p, 29% N 2p"], [18.5, 58.7, 4, "34% N 2p, 25% O 2p"], [21.3, 35.4, 2, "58% N 2p, 26% Sn 5s"], [29.5, 59.7, 8, "46% N 2s, 27% C 2p"], [34.6, 76.3, 8, "55% O 2s"], [284.1, 435.2, 8, "99% C 1s", "DFT's"], [393.5, 601.3, 8, "100% N 1s", "DFT's"], [524.9, 793.7, 8, "100% O 1s", "DFT's"]], "BEB_cross_section_Å²": {"12 eV": 0.022, "15 eV": 1.37, "20 eV": 4.77, "30 eV": 11.2, "50 eV": 17.7, "70 eV": 19.8, "100 eV": 20.2, "200 eV": 17.2, "500 eV": 10.7, "1000 eV": 6.6}, "its_peak": {"eV": 91, "Å²": 20.3}, "BEB_rate_coefficient_for_Maxwellian_electrons_m³_per_s": {"kT = 2 eV": 1.8e-16, "kT = 3 eV": 2e-15, "kT = 5 eV": 1.7e-14, "kT = 10 eV": 1.1e-13}, "agreement": "Its first level, at 11.81 eV, is 2% above ωB97M-V's vertical ionisation energy. Its peak is 15% above that on Hartree–Fock's levels, and its rate at kT = 3 eV is 36% above theirs."}, "in_ωB97M-V": {"dipole_moment_D": 0.47, "mean_polarisability_Å³": 17.1}, "atoms_in_ωB97X-D3(BJ)_Å": "Sn 0.000 0.000 0.000; O -0.328 3.381 2.238; C -0.484 2.564 1.422; N -0.702 1.762 0.544; O -3.868 -1.181 -0.361; C -2.706 -1.181 -0.290; N -1.501 -1.261 -0.222; O 3.102 -0.119 -2.622; C 2.048 0.027 -2.146; N 0.929 0.201 -1.724; O 1.412 -2.535 2.843; C 1.305 -1.643 2.101; N 1.263 -0.691 1.357", "run_times": ["ωB97X-D3(BJ) relaxations of a neutral species, with its vibrations, and its single points in four functionals and with spin–orbit coupling, and its ions at that structure, its Hartree–Fock orbitals and its dipole in small fields, in PySCF (13 atoms): 1,170 s on 16 vCPUs (Intel Xeon).", "ωB97X-D3(BJ) single points of a neutral and its cation, with the neutral's Hartree–Fock orbitals and G0W0 levels, in PySCF (13 atoms): 359 s on 16 vCPUs (AMD EPYC)."]}